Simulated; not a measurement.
{"stack_from_the_bottom_up": "Mo(110) | W(110)", "subject": "The electrical resistance and the adhesion of a clean, sharp join of two conductors, as at the floor of a via in a chip's wiring.", "series": ["Joins of Mo(110) and W(110) (what changes is the share of the two first planes' atoms that have changed places)", "Sharp joins of Mo and W (what changes is their faces or their orientation, and with those the strains of the match)", "Sharp joins with Mo(110) (what changes is the other conductor, and with it the match of the lattices)", "Sharp joins with W(110) (what changes is the other conductor, and with it the match of the lattices)"], "method": {"structure": "Plane-wave PAW r²SCAN in our DFT code, at 0 K, with a smooth cutoff centred on 450 eV and no spin–orbit coupling. The slab has 40 atoms and 28 Å², with vacuum beyond it and a dipole correction. Its crystals share one plane lattice, at which each bulk was relaxed along the normal. Each lead's outer planes keep that bulk's spacing, and the upper ones move as one block. The rest was relaxed with 30 k-points in the plane and 0.2 eV of Gaussian smearing, without spin.", "search": "The learned potentials PET-MAD-XS and PET-MAD proposed forms, in 360 relaxations and short anneals. Those varied each crystal's translation and twin, and the number of each lead's atoms at its face (by whole formula units), which come from or go to its bulk. 2 of 2 independent searches ended within 0.01 J/m² of PET-MAD's lowest. r²SCAN relaxed 1 form, and the lowest that kept both leads' crystals whole is given. The faces, their terminations and orientation, and the repeat were chosen, and not searched. The interfaces were kept sharp, so mixing and reaction weren't tried.", "resistance": "Landauer transmission at zero bias between two semi-infinite perfect crystals, from plane-wave PAW DFT in our DFT code, in r²SCAN, PBEsol, LAK (the meta-GGA of Lebeda, Aschebrock and Kümmel) and PBEsol+SOC (with spin–orbit coupling), all on one structure. The junction's potential comes from a slab of 80 atoms, with about 15 Å or more of each crystal, k-points that span 38 Å or more, a Gaussian smearing of 0.1 eV and no search for lower electronic states. Each crystal's potential comes from a bulk run of its own. The plane waves fade out smoothly around 450 eV in r²SCAN, 330 eV in PBEsol, 570 eV in LAK and 330 eV in PBEsol+SOC. The conductance per area, G, is averaged over the electrons' energies at 300 K, with the atoms at rest, and is summed over 2,443 inequivalent k-points in r²SCAN, which the program refined. With G₁ and G₂ the perfect crystals' ballistic conductances, the specific resistance is 1/G − (1/G₁ + 1/G₂)/2, a formula that takes the arriving electrons' directions to be randomised. 1 fΩ m² is 10⁻¹⁵ Ω m².", "adhesion": "The work of adhesion parts two materials. A bare lead is left with a perfect, pure face, for which any atoms come from or go to its bulk. Each half keeps the stack's plane lattice, and was shaken and relaxed by r²SCAN, with no search for reconstructions. The energies are single points with 58 k-points and 0.15 eV of smearing, extrapolated to none, each with a search for lower electronic states, which tries other magnetic orders in r²SCAN only. PBEsol and RPBE use r²SCAN's structures, scaled evenly to their own mean volume of the two leads."}, "checks_and_errors": {"resistance": "This method missed its lab check. On sharp joins of 27 pairs of elemental metals, the main method differed from the resistances measured in cold, mostly sputtered multilayers by a factor of 1.8 on average, with 16 too high, and several off by over threefold. A magnet counted by a quarter of the sum of its two spins' resistances. Without the 4 pairs that mix most in those samples the mean factor was 1.6. Where two pairs' measurements differ by over 75%, it ordered them rightly 83% of the time. Through a layer of h-BN it was many orders of magnitude under the one measurement, whose transferred sheet may not have been in clean contact. We found no usable measurement for a conducting liner, a residue or a compound's join. As a second code, SIESTA with TBtrans repeated 88 of our smaller junctions in PBEsol, on the same structures and by the same formula. Of those, 53 had a liner or residue, and 81 were drawn at random. It gave no result on 2 more. It hadn't finished 2 more. Our DFT code's whole resistance differed from SIESTA's by a median 1.9%, and by at most 17%.", "adhesion": "Works of adhesion missed our lab check, on 12 similar pairs, nearly all with Cu. Clean cells at 0 K differed from the measurements, most of which were made hot, by 99% of their size on average (10 too high).", "our_tests_of_these_stacks": "In 12 stacks, longer leads with refined k-points moved the resistance by under 4%, but by 9% through graphene. In eight, denser k-points moved the work by under 1%. Relaxing 4 Å more of each lead moved the work by up to 3%, and the resistance by up to 4% in six joins and by 5, 9 and 21% through three crystalline films. In 12 joins drawn at random, a search of twice the effort from another seed found a form over 0.01 J/m² lower once, by 0.02 J/m². Another orientation can change both values far more.", "limits": "A real join is often rough, mixed or contaminated. A small repeat has no widely spaced misfit dislocations, and fixes the crystals' orientation and strain."}, "layers_in_r²SCAN": {"lower Mo": {"crystal": "bcc", "surface_cells": 4, "principal_strains_in_the_plane_percent": [0.3, 0.3], "strain_along_the_normal_percent": -0.3}, "upper W": {"crystal": "bcc", "surface_cells": 4, "principal_strains_in_the_plane_percent": [-0.3, -0.3], "strain_along_the_normal_percent": 0.2, "least_angle_between_its_closest_rows_and_those_of_the_crystal_below_deg": 0}, "atoms_added_to_the_lower_and_the_upper_lead's_perfect_face": [0, 0]}, "resistance": {"by_method": {"r²SCAN": {"specific_resistance_fOhm_m2": 0.287, "conductance_per_fOhm_m2": 0.7471, "perfect_crystal's_ballistic_conductance_per_fOhm_m2": {"lower Mo": 1.15, "upper W": 0.811}, "percent_of_channels_reflected": {"lower Mo": 35.0, "upper W": 7.91}, "percent_that_must_reflect_for_want_of_a_channel_at_the_same_wavevector_of_this_cell": {"lower Mo": 31.0, "upper W": 2.0}, "program's_estimate_of_the_k_sum's_error_in_the_conductance_percent": 0.5}, "PBEsol": {"specific_resistance_fOhm_m2": 0.257, "conductance_per_fOhm_m2": 0.811, "perfect_crystal's_ballistic_conductance_per_fOhm_m2": {"lower Mo": 1.19, "upper W": 0.9}, "percent_of_channels_reflected": {"lower Mo": 31.8, "upper W": 9.86}, "percent_that_must_reflect_for_want_of_a_channel_at_the_same_wavevector_of_this_cell": {"lower Mo": 27.0, "upper W": 4.0}, "program's_estimate_of_the_k_sum's_error_in_the_conductance_percent": 0.5}, "LAK": {"specific_resistance_fOhm_m2": 0.387, "conductance_per_fOhm_m2": 0.6462, "perfect_crystal's_ballistic_conductance_per_fOhm_m2": {"lower Mo": 1.11, "upper W": 0.706}, "percent_of_channels_reflected": {"lower Mo": 41.5, "upper W": 8.53}, "percent_that_must_reflect_for_want_of_a_channel_at_the_same_wavevector_of_this_cell": {"lower Mo": 37.0, "upper W": 2.0}, "program's_estimate_of_the_k_sum's_error_in_the_conductance_percent": 0.6}, "PBEsol+SOC": {"specific_resistance_fOhm_m2": 0.365, "conductance_per_fOhm_m2": 0.6889, "perfect_crystal's_ballistic_conductance_per_fOhm_m2": {"lower Mo": 1.19, "upper W": 0.749}, "percent_of_channels_reflected": {"lower Mo": 42.2, "upper W": 8.06}, "percent_that_must_reflect_for_want_of_a_channel_at_the_same_wavevector_of_this_cell": {"lower Mo": 38.0, "upper W": 1.0}, "change_in_the_resistance_on_every_other_k_point_percent": -5.4}}, "range_across_methods_as_percent_of_their_mean": 40.3, "what_it_adds_to_a_via_of_10_by_10_nm_in_r²SCAN_ohm": 2.87, "specific_resistance_if_the_join_scattered_every_electron_at_random_from_r²SCAN's_leads_fOhm_m2": 1.05}, "adhesion": {"lower Mo | upper W": {"work_of_adhesion_J_m2": {"r²SCAN": 6.59, "PBEsol": 6.74, "RPBE": 5.77}, "work_functions_of_the_parted_faces_in_r²SCAN_eV": {"lower half": 4.51, "upper half": 4.88}}}, "with_copper_for_comparison": {"Cu(111) | Mo(110)": {"specific_resistance_fOhm_m2": {"r²SCAN": 1.46, "PBEsol": 1.39, "LAK": 1.53}, "work_of_adhesion_J_m2": {"r²SCAN": 3.58, "PBEsol": 3.82, "RPBE": 2.85}}, "Cu(111) | W(110)": {"specific_resistance_fOhm_m2": {"r²SCAN": 3.02, "PBEsol": 2.52, "LAK": 4.1, "PBEsol+SOC": 2.96}, "work_of_adhesion_J_m2": {"r²SCAN": 3.84, "PBEsol": 4.06, "RPBE": 3.1}}}, "bonds_and_charges_in_r²SCAN": {"lower Mo | upper W": {"spacing_of_the_two_first_layers_A": 2.23, "their_ranges_of_heights_A": [0.0, 0.0], "pairs_of_the_two_materials": {"Mo-W": {"shortest_A": 2.73, "within_3.48_A": {"per_nm2": 56.7, "mean_A": 2.95}}}, "atoms_at_the_interface": {"lower Mo": {"Mo": {"atoms": 4, "mean_bader_charge_e": 0.05}}, "upper W": {"W": {"atoms": 4, "mean_bader_charge_e": -0.05}}}}, "the leads' deeper relaxed planes": {"lower Mo": {"Mo": {"atoms": 8, "mean_bader_charge_e": 0.0}}, "upper W": {"W": {"atoms": 8, "mean_bader_charge_e": 0.01}}}, "net_bader_charge_e_per_nm2": {"lower Mo": 0.7, "upper W": -0.7}}, "structure": {"about": "The relaxed slab. Its first 8 atoms and its next 8 are perfect crystal, which the lower and the upper lead continue.", "cell_A": [[5.4731, 0.0, 0.0], [-1.8244, 5.1601, 0.0], [0.0, 0.0, 34.0]], "atoms_A": [["Mo", 0.0, 0.0, 8.722], ["Mo", -0.912, 2.58, 8.722], ["Mo", 2.737, 0.0, 8.722], ["Mo", 1.824, 2.58, 8.722], ["Mo", 0.912, 1.29, 6.5], ["Mo", 0.0, 3.87, 6.5], ["Mo", 3.649, 1.29, 6.5], ["Mo", 2.737, 3.87, 6.5], ["W", 2.742, 3.868, 24.375], ["W", 3.654, 1.287, 24.375], ["W", 0.005, 3.868, 24.375], ["W", 0.917, 1.287, 24.375], ["W", 0.005, -0.003, 26.621], ["W", -0.907, 2.577, 26.621], ["W", 2.742, -0.003, 26.621], ["W", 1.829, 2.577, 26.621], ["Mo", 0.912, 1.29, 15.405], ["Mo", 0.0, 3.87, 15.405], ["Mo", 3.649, 1.29, 15.405], ["Mo", 2.737, 3.87, 15.405], ["Mo", 1.824, 2.58, 13.176], ["Mo", 2.737, 0.0, 13.176], ["Mo", -0.912, 2.58, 13.176], ["Mo", 0.0, 0.0, 13.176], ["Mo", 2.736, 3.87, 10.949], ["Mo", 3.648, 1.29, 10.949], ["Mo", 0.0, 3.87, 10.949], ["Mo", 0.912, 1.29, 10.949], ["W", 0.001, -0.001, 17.637], ["W", -0.911, 2.579, 17.637], ["W", 2.738, -0.001, 17.637], ["W", 1.826, 2.579, 17.637], ["W", 0.914, 1.289, 19.883], ["W", 0.002, 3.869, 19.883], ["W", 3.651, 1.289, 19.883], ["W", 2.739, 3.869, 19.883], ["W", 1.828, 2.578, 22.127], ["W", 2.74, -0.002, 22.127], ["W", -0.909, 2.578, 22.127], ["W", 0.003, -0.002, 22.127]]}, "run_times": ["r²SCAN relaxation of a bulk crystal, in our DFT code, 2 runs (1 atoms): 4 to 5 s each on 8 vCPUs (AMD EPYC).", "r²SCAN relaxation of the bulk crystals on their common plane lattice, in our DFT code (1 atoms): 25 s on 8 vCPUs (AMD EPYC).", "search for the stack's forms with the learned potentials PET-MAD-XS and PET-MAD, 2 runs (40 atoms): 175 to 197 s each on 16 vCPUs (AMD EPYC, Intel Xeon).", "r²SCAN relaxation of the stack, in our DFT code (40 atoms): 217 s on 8 vCPUs (AMD EPYC).", "r²SCAN single point, in our DFT code (40 atoms): 30 s on one H200.", "r²SCAN relaxation of one of the parted halves, in our DFT code, 2 runs (20 atoms): 41 to 43 s each on 8 vCPUs (AMD EPYC).", "r²SCAN single point, in our DFT code, 2 runs (20 atoms): 287 to 320 s each on 8 vCPUs (AMD EPYC).", "PBEsol relaxation of a bulk crystal, in our DFT code, 2 runs (1 atoms): 4 to 6 s each on 8 vCPUs (AMD EPYC).", "PBEsol single point, in our DFT code, 2 runs (20 atoms): 120 to 140 s each on 8 vCPUs (AMD EPYC).", "RPBE relaxation of a bulk crystal, in our DFT code, 2 runs (1 atoms): 5 to 6 s each on 8 vCPUs (AMD EPYC).", "RPBE single point, in our DFT code, 2 runs (20 atoms): 140 to 150 s each on 8 vCPUs (AMD EPYC).", "PBEsol single point, in our DFT code (40 atoms): 17 s on one H200.", "RPBE single point, in our DFT code (40 atoms): 19 s on one H200.", "r²SCAN transmission in our DFT code, 2 runs (80 atoms): 38 to 223 s each on one H200.", "PBEsol transmission in our DFT code, 2 runs (80 atoms): 36 to 221 s each on one H200.", "LAK transmission in our DFT code, 2 runs (80 atoms): 49 to 236 s each on one H200.", "PBEsol+SOC transmission in our DFT code (80 atoms): 119 s on one H200."]}